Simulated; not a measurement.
{"formula": "CaMgSi", "space_group": "Pnma", "property": "doping limits", "method": {"name": "r²SCAN supercells of the charged native defects, at one k-point, corrected for their size, and set against HSE06's band edges", "program": "VASP 6.6.1, with our DFT code for the band edges and the permittivity, and pydefect 0.10.1 for the correction", "known_error": "Where two crystals' limits differed by 0.75 eV or more, the one with the lower value had reached the higher measured carrier density in 26 of 26 p-type pairs, mostly against three oxides, and 36 of 47 n-type ones, and in wide gaps the limits can be too hopeful by 0.7 eV or more."}, "notes": ["A limit is the Fermi level at which the first of these native defects costs nothing, and says nothing of whether a dopant dissolves or is shallow."], "caution": "The crystal's structure or ground state is in some doubt; see the notes after the results.", "values": {"host_band_gap_eV": 0.29, "p_type_limit_above_valence_band_eV": -0.91, "n_type_limit_below_conduction_band_eV": -0.67, "growth_for_these_limits": "the best for each doping"}, "structure": {"cell": {"a": 7.473, "b": 4.426, "c": 8.272}, "sites": [["Ca", "4c", 0.0189, 0.25, 0.1811], ["Mg", "4c", 0.1435, 0.25, 0.5639], ["Si", "4c", 0.271, 0.25, 0.8861]], "relaxed_in": "r²SCAN", "starting_structure": "a measured one from the Crystallography Open Database"}, "ground_state": {"method": "r²SCAN", "program": "our DFT code", "energy_above_hull_meV_per_atom": 0, "magnetic_order": "none"}, "notes_on_the_results": {"notes": ["The limits are from vacancies of Ca, Mg and Si; interstitial Ca, Mg and Si; the antisites Si on Ca, Si on Mg, Ca on Si and Mg on Si. Net charges are in brackets, with any spin. With its electrons paired, each is taken at its usual charges, or, if it has none, at growing charges of both signs, up to one that is too great for it, and beyond 4 only as far as its ions' full charges lead. Unpaired electrons are tried where one of those states has a level for them. A listed state needn't be the defect's stable one anywhere in the gap, and at a high charge may include carriers that the host traps beside it. The supercell has 48 atoms, and its images lie 11.1 Å apart. There, at one mean-value k-point, away from Γ, VASP relaxed 62 defect structures with PBEsol, and then, with r²SCAN, each defect's best at each charge that it held. A relaxation stops, often at its first step in the second functional, once it is predicted to gain under 4 meV more in the first or 8 meV in the second, and that gain is counted. One that runs out of steps may have up to 50 meV left. The size correction (after Kumagai and Oba) uses a static permittivity of 24 to 28 by axis, from our DFT code's perturbation theory with r²SCAN. That functional gives this crystal a direct gap of only 0.18 eV, so the permittivity is a rough one, from a coarse k-mesh that avoids the points of high symmetry.", "Aligned by the mean electrostatic potential, HSE06's valence-band top lies 0.13 eV below r²SCAN's, and its conduction-band bottom 0.01 eV above r²SCAN's, whose gap is 0.16 eV with the supercell's settings. The chemical potentials are bounded by the crystal's competing phases, calculated in our DFT code with r²SCAN at 0 K. Any lower form of its own formula is ignored.", "p-type limit: −0.91 eV, counted from the valence-band top into the gap, and so inside the band. Only with the Fermi level there would the Si vacancy (2+) and Si on Mg (2+) cost nothing. This is in the growth that favours p-type doping most, with chemical potentials, counted from the elements at 0 K, of −0.96 eV for Ca, −0.06 eV for Mg and −0.49 eV for Si, in equilibrium with solid Mg₂Si from the Materials Project.", "In that growth, with the Fermi level at the valence-band top, the formation energies, in the order in which the donors would pin it, are 1.82 eV for the Si vacancy (2+), 1.82 eV for Si on Mg (2+), 2.47 eV for interstitial Mg (2+), 2.92 eV for interstitial Si (2+), 5.95 eV for Ca on Si (4+), 1.74 eV for Si on Mg (+, spin 1/2), 5.39 eV for Ca on Si (3+, spin 1/2), 4.18 eV for interstitial Ca (2+), 5.22 eV for Ca on Si (2+, spin 1) and 5.31 eV for Ca on Si (+, spin 1/2). Where a defect costs more at a greater charge, by these energies it never takes that charge with the Fermi level in the gap. Around the Si vacancy (2+), its 4 nearest Mg (at first 2.73 to 2.83 Å away) move about 0.05 Å outwards, and its 5 nearest Ca (at first 3.08 to 3.20 Å away) move about 0.1 Å outwards.", "n-type limit: −0.67 eV, counted from the conduction-band bottom into the gap, and so inside the band. Only with the Fermi level there would the Mg vacancy (2−) cost nothing. This is in the growth that favours n-type doping most, with chemical potentials, counted from the elements at 0 K, of −0.39 eV for Ca, 0.00 eV for Mg and −1.12 eV for Si, in equilibrium with elemental Mg and solid CaMg₂ from the Materials Project.", "In that growth, with the Fermi level at the conduction-band bottom, the formation energies, in the order in which the acceptors would pin it, are 1.34 eV for the Mg vacancy (2−), 1.76 eV for Mg on Si (2−), 1.80 eV for the Ca vacancy (2−), 1.46 eV for Mg on Si (−, spin 1/2), 3.74 eV for Si on Ca (2−), 3.85 eV for interstitial Si (2−), 3.71 eV for interstitial Si (−, spin 1/2) and 3.72 eV for Si on Ca (−, spin 1/2). Where a defect costs more at a greater charge, by these energies it never takes that charge with the Fermi level in the gap. Around the Mg vacancy (2−), its 4 nearest Si (at first 2.73 to 2.83 Å away) move about 0.1 Å outwards, its 2 nearest Mg (at first 3.26 Å away) move by under 0.05 Å on average, and its 3 nearest Ca (at first 3.29 Å away) move about 0.2 Å inwards.", "The Si vacancy (4+), the Si vacancy (3+), interstitial Si (4+), interstitial Si (3+), Si on Ca (2+), Si on Ca (+), Ca on Si (6+) and Ca on Si (5+) are left out, since each doesn't hold that charge here, and takes electrons from the valence band or from distant atoms. The Si vacancy (4−), the Si vacancy (2−), the Si vacancy (3−), the Si vacancy (−), interstitial Si (4−), interstitial Si (3−), Si on Ca (4−), Si on Ca (3−), Ca on Si (2−) and Ca on Si (−) are left out, since each doesn't hold that charge here, and gives electrons to the conduction band or to distant atoms. Whether a defect holds a charge was tested only in PBEsol or r²SCAN, so a state that is left out might be held with the Fermi level between r²SCAN's band edge and HSE06's. The p-type limit lies beyond r²SCAN's own band edge, so such a state could pin the Fermi level sooner. A hole or an electron in a wide orbital that is made of a band's own states is taken to move with that band's edge from r²SCAN to HSE06. The formation energies above include that change, which is 0.02 eV for Mg on Si (2−). Far inside a band, a charge state that wasn't calculated can form first. So may one that the defect doesn't hold at the band's edge. Such a limit can therefore be too hopeful, by up to about 1 eV.", "The remaining notes are on the crystal's structure and ground state.", "Learned potentials relaxed some other structures of this formula and put them higher, and DFT didn't calculate them, so one may still be lower.", "In r²SCAN, a gap as narrow as this crystal's is often half the real one, or less."]}, "run_times": {"this_property": ["Our DFT code, r²SCAN single point (12 atoms, 45 k-points): 5 s on 4 vCPUs (AMD EPYC).", "Our DFT code, HSE06 single point with band energies, 3 runs (12 atoms, 54 k-points): from 68 s (bands at 2 k-points) to 87 s (bands at 4 k-points) on 16 vCPUs (AMD EPYC), summing to 3.8 min.", "Our DFT code, r²SCAN single point with band energies (12 atoms, 72 k-points, bands at 4 k-points): 8 s on 4 vCPUs (AMD EPYC).", "Our DFT code, r²SCAN DFPT permittivity and Born charges with their ground state (12 atoms, 45 k-points): 84 s on 16 vCPUs (AMD EPYC).", "Our DFT code, r²SCAN DFPT Γ-point phonons with their ground state (12 atoms, 45 k-points): 5.2 min on 16 vCPUs (AMD EPYC).", "pydefect, finite-size charge corrections, 81 runs: 2 to 4 s each on 4 vCPUs, summing to 3.1 min.", "Its runs, timed or not, include those on the perfect crystal, and any on an element, but not those behind its hull of competing phases."]}}